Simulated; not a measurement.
{"formula": "MgCuZn4", "space_group": "Pmma", "property": "electric field gradients and quadrupole couplings", "method": {"name": "r²SCAN", "program": "dft", "known_error": "In our tests on 74 crystals, 83 quadrupole couplings of various elements lay typically 10% from the measured ones, and within 25% four times in five, though small ones can be far off."}, "notes": ["The gradients are for atoms at rest. Vzz is the tensor's principal value of largest size. A coupling is the size of eQVzz/h, for the isotope's tabulated quadrupole moment Q (Stone, IAEA, INDC(NDS)-0833, 2021). A site's number counts its element's sites in the structure's order."], "caution": "Some of these results are doubtful; see the notes after them.", "structure": {"cell": {"a": 8.367, "b": 2.911, "c": 7.208}, "sites": [["Mg", "2e", 0.25, 0, 0.4497], ["Cu", "2e", 0.25, 0, 0.8179], ["Zn", "2a", 0, 0, 0], ["Zn", "2f", 0.25, 0.5, 0.1134], ["Zn", "4j", 0.0269, 0.5, 0.6825]], "relaxed_in": "r²SCAN", "starting_structure": "a calculated one from the Alexandria database"}, "values": {"sites": {"Mg": {"Vzz_1e21_V_per_m2": 0.55, "asymmetry": 0.81, "isotope": "25Mg", "quadrupole_coupling_size_MHz": 2.64, "highest_NQR_line_MHz": 0.721}, "Cu": {"Vzz_1e21_V_per_m2": -1.34, "asymmetry": 0.56, "Vzz_axis": "along a", "isotope": "63Cu", "quadrupole_coupling_size_MHz": 7.13, "highest_NQR_line_MHz": 3.74}, "Zn1": {"Vzz_1e21_V_per_m2": -5.18, "asymmetry": 0.42, "isotope": "67Zn", "quadrupole_coupling_size_MHz": 15.3, "highest_NQR_line_MHz": 4.44}, "Zn2": {"Vzz_1e21_V_per_m2": -1.54, "asymmetry": 0.54, "isotope": "67Zn", "quadrupole_coupling_size_MHz": 4.55, "highest_NQR_line_MHz": 1.3}, "Zn3": {"Vzz_1e21_V_per_m2": -2.09, "asymmetry": 0.06, "isotope": "67Zn", "quadrupole_coupling_size_MHz": 6.16, "highest_NQR_line_MHz": 1.85}}}, "ground_state": {"method": "r²SCAN", "program": "dft", "energy_above_hull_meV_per_atom": 68, "magnetic_order": "none"}, "notes_on_the_results": {"notes": ["At Cu, a coarser mesh of k-points changes the gradient by 6%.", "By Löwdin's projections, Cu's d orbitals hold 9.83 electrons, and dxy + dx²−y² − (dxz + dyz)/2 − dz² is +0.02, with z along the axis of Vzz. These counts move charge from anions to cations, so they compare only between sites with like neighbours, and to about 0.03 electron. A positive imbalance makes Vzz more positive, but uneven p orbitals, which aren't counted, often outweigh it.", "At Mg, Zn1, Zn2 and Zn3, a coarser mesh of k-points may change the gradient by up to a quarter, or by 0.04 × 10²¹ V/m² where it is small.", "Where the asymmetry is near 1, Vzz's sign and axis say little."]}, "run_times": {"this_property": ["r²SCAN single point with electric field gradients (12 atoms, 1,092 k-points): 19 s on 16 vCPUs (AMD EPYC).", "r²SCAN single point with electric field gradients (12 atoms, 480 k-points): 42 s on 4 vCPUs (AMD EPYC).", "r²SCAN single point (12 atoms, 480 k-points): 58 s on 4 vCPUs (AMD EPYC).", "Together these used 12 vCPU-minutes."]}}